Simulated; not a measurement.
{"formula": "Ac5Ru2O12", "space_group": "C2/m", "property": "effective masses", "method": {"name": "r²SCAN without spin–orbit coupling or phonons, as the bare bands' conductivity masses, averaged over each edge's carriers at 300 K", "program": "The DFT code and BoltzTraP2 26.3.1", "known_error": "We have no test on magnets or on bands as narrow as its electrons', whose masses depend strongly on the functional, and whose real carriers often hop as small polarons."}, "notes": ["A carrier's mass is the harmonic mean over directions.", "The distance to the next band is the least at one k-point, among the states within 0.1 eV of the edge.", "Spin–orbit coupling on its heavy atoms can change the masses markedly.", "The moments are held in their order, which a real crystal may have lost at 300 K. Another order, even of nearly the same energy, can halve or double a heavy mass.", "Values are capped at 50 mₑ. A heavier mass is only rough, and the interpolation's noise can make it far too light.", "The remaining notes are on the crystal's structure and ground state.", "The magnetic orders were compared without spin–orbit coupling, which is strong on Ru, and can change which is lowest.", "r²SCAN can choose the wrong magnetic order, or give one to a crystal that really has none."], "caution": "The crystal's structure or ground state is in some doubt; see the notes after the results.", "values": {"electron_mass_mₑ": 17, "electron_masses_by_direction_mₑ": {"along b": 5.9, "at 15° from c": "over 50", "at 15° from the normal to the bc plane": "over 50"}, "electron_density_of_states_mass_mₑ": 15, "effective_density_of_conduction_states_at_300_K_per_cm3": 1.4e+21, "distance_to_the_next_conduction_band_of_its_spin_eV": 0.08, "hole_mass_mₑ": 2.9, "hole_masses_by_direction_mₑ": {"along b": 0.99, "at 6° from c": 39, "at 6° from the normal to the bc plane": "over 50"}, "hole_density_of_states_mass_mₑ": 8.0, "effective_density_of_valence_states_at_300_K_per_cm3": 5.7e+20, "distance_to_the_next_valence_band_of_its_spin_eV": 0.1}, "structure": {"cell": {"a": 13.33, "b": 6.148, "c": 8.067, "beta": 107.31}, "sites": [["Ac", "2a", 0, 0, 0], ["Ac", "4i", 0.3095, 0, 0.6641], ["Ac", "4i", 0.3124, 0, 0.1466], ["Ru", "4h", 0, 0.2345, 0.5], ["O", "4i", 0.0008, 0, 0.6735], ["O", "4i", 0.4991, 0, 0.6566], ["O", "8j", 0.1525, 0.2517, 0.5744], ["O", "8j", 0.1558, 0.2496, 0.0805]], "relaxed_in": "r²SCAN", "starting_structure": "a calculated one from the Alexandria database"}, "ground_state": {"method": "r²SCAN", "program": "dft", "energy_above_hull_meV_per_atom": 0, "magnetic_order": "antiferromagnetic"}, "notes_on_the_results": {"notes": ["Electrons: 5.86 mₑ along b, 290 at 15° from c and 540 at 15° from the normal to the bc plane, with a harmonic mean of 17.0. Their density-of-states mass, with all bands and valleys, is 14.5 mₑ. At the edge's own wavevector, the next band of its spin lies 0.24 eV higher. Among the states within 0.1 eV of the edge, that vertical distance falls to about 0.08 eV.", "Holes: 0.99 mₑ along b, 39.2 at 6° from c and 140 at 6° from the normal to the bc plane, with a harmonic mean of 2.88. Their density-of-states mass, with all bands and valleys, is 8.04 mₑ. At the edge's own wavevector, the next band of its spin lies 0.19 eV lower. Among the states within 0.1 eV of the edge, that vertical distance falls to about 0.10 eV.", "The magnetic cell is twice as large as the crystal's primitive cell. That folds the bands, so the next band can be the same one, brought from another wavevector.", "The remaining notes are on the crystal's structure and ground state.", "Without a U, the gap in r²SCAN of a compound with moments on an open d shell can be several times too narrow."]}, "run_times": {"this_property": ["r²SCAN single point with band energies, 8 runs (38 atoms, 60 k-points, spin-polarised): from 2.1 min (bands at 1 k-point) to 25 min (bands at 160 k-points) on 16 vCPUs (Intel Xeon), summing to 82 min.", "BoltzTraP2, band interpolation and Boltzmann transport (38 atoms, 18 bands, 577 irreducible k-points): 7 s on 4 vCPUs (Intel Xeon).", "Together these used 22 vCPU-hours."]}}